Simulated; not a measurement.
{"formula": "ZrO2", "space_group": "P4_2/nmc", "property": "the electronic and static permittivities, Born charges and optical vibrations at Γ", "method": {"name": "the dielectric response, starting from the crystal as relaxed in PBEsol", "program": "our DFT code", "run_in": "PBEsol", "as_run": ["Our DFT code calculated the response to a field and the vibrations at Γ by perturbation theory in PBEsol, for the relaxed crystal."], "by_quantity": ["birefringence: PBEsol, of the electrons alone, at long wavelengths; in size", "refractive index: PBEsol, of the electrons alone, at long wavelengths"], "in_general": "Perturbation theory gives the electronic permittivity and, except in most magnets, the Born charges. Where it can't take the ground state's functional, another stands in. Harmonic vibrations give the ions' part. Against measurements, r²SCAN's electronic permittivity was typically 5% off (HSE06's 2%), at worst 31% high or 66% low, and the top frequency 3%. Across 120 crystals, r²SCAN's static permittivity was typically 4% off below 20, and 21% above. Our DFT code gives the electrons' response and force constants. A repeat uses VASP. Our own scripts take slopes where runs give only forces or Berry phases, impose symmetry and sum rules, find the modes, and apply Gonze and Lee's formulas."}, "notes": ["Our DFT code calculated the response to a field and the vibrations at Γ by perturbation theory in PBEsol, for the relaxed crystal."], "structure": {"origin_choice": 2, "cell": {"a": 3.584, "c": 5.179}, "sites": [["Zr", "2a", 0.75, 0.25, 0.75], ["O", "4d", 0.25, 0.25, 0.0488]], "relaxed_in": "PBEsol", "starting_structure": "a calculated one from the Materials Project"}, "values": {"electronic_permittivity": 5.59, "static_permittivity": 51.7, "refractive_index": 2.364, "birefringence": 0.131, "lowest_optical_vibration_at_Γ_in_cm⁻¹": 115, "highest_vibration_at_Γ_without_the_longitudinal_shift_in_cm⁻¹": 639, "highest_vibration_at_Γ_with_the_longitudinal_shift_in_cm⁻¹": 723}, "notes_on_the_results": {"notes": ["Electronic permittivity ε∞, with the ions held: 5.79 in the plane of a and b and 5.18 along c, with a mean of 5.59. Well below the gap and above the vibrations, the mean gives a refractive index of 2.364, and the birefringence is 0.131, with the lower index for a field along c.", "Born charges in e, as means over directions: Zr +5.50, O −2.75 (principal values −3.65, −2.48 and −2.11).", "Static permittivity, with the ions free and the cell held: 67.8 in the plane of a and b and 19.5 along c, with a mean of 51.7. Of the 46.1 that the ions add to the mean, 36.2 comes from the vibration at 115 cm⁻¹ (kinetic energy 86% O and 14% Zr), 5.19 from that at 434 cm⁻¹ (88% O and 12% Zr) and 4.77 from that at 328 cm⁻¹ (74% O and 26% Zr). The polar vibrations' mean frequency, weighted by what each adds and taken over inverse squares, is 128 cm⁻¹.", "Optical vibrations at Γ, without the longitudinal shift, in cm⁻¹: 115* (×2), 133 (×2), 282, 304, 328*, 434* (×2), 438 (×2), 586, 635 (×2), 639. Those marked * are infrared-active. The lowest one's kinetic energy is 86% O and 14% Zr, and the highest one's 100% O. With the field that a long polar wave brings, the highest frequency in any direction is 723 cm⁻¹, and that vibration's kinetic energy is 78% O and 22% Zr."]}, "run_times": {"this_calculation": ["Our DFT code, PBEsol DFPT Γ-point phonons, permittivity and Born charges with their ground state (6 atoms, 150 k-points, 600-point k-mesh for the field's response in a reduced basis): 29 s on 4 vCPUs (AMD EPYC)."]}}